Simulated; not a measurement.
{"formula": "CdZnGe2As4", "space_group": "I-4", "property": "phonon spectrum", "method": {"name": "harmonic phonons by finite displacements in r²SCAN", "program": "The DFT code for the forces and phonopy 4.13 for the interpolation, with our own scripts for the force constants and sums", "known_error": "In our tests of r²SCAN on insulators without moments, the highest optical frequency at Γ, without any longitudinal shift, was typically 1.3% from the measured one (91 crystals) and the entropy at 298 K 1.2% (62), with nine in ten within about 6 and 4%, but one soft polar mode was 30% too low."}, "notes": ["The force constants are from frozen waves at 4 distinct wavevectors, on a superlattice that is at least 11 Å across.", "The LO–TO splitting is from Born charges and ε∞ found by perturbation theory with r²SCAN.", "The optical frequencies at Γ are without the shift of the longitudinal modes.", "The sums over the modes are given whether or not the crystal survives to each temperature, and leave out anharmonicity and thermal expansion.", "An instability between the calculated wavevectors could be missed, as could a weak one to a uniform strain.", "The Debye temperature is that of a Debye spectrum with the same mean frequency, and can lie far from the usual one, which rests on the sound waves.", "The dispersion's lines are in the reciprocal axes of the conventional cell, and run from Γ up to the wave that doubles the primitive cell. A point with * is interpolated, which is least sure for the lowest branches, and can make a real mode imaginary. At ζ = 0 the longitudinal modes have their shift for that direction.", "Wavevectors q are in the reciprocal axes of the conventional cell."], "caution": "The crystal's structure or ground state is in some doubt; see the notes after the results.", "structure": {"cell": {"a": 5.818, "c": 11.29}, "sites": [["Cd", "2a", 0, 0, 0], ["Zn", "2c", 0, 0.5, 0.25], ["Ge", "2b", 0, 0, 0.5], ["Ge", "2d", 0, 0.5, 0.75], ["As", "8g", 0.2352, 0.2386, 0.6298]], "relaxed_in": "r²SCAN", "starting_structure": "a calculated one from the Open Quantum Materials Database"}, "values": {"has_imaginary_modes": false, "highest_frequency_cm-1": 276, "optical_frequencies_at_gamma_cm-1": [58, 58, 78, 94, 102, 102, 169, 169, 186, 194, 203, 208, 213, 213, 222, 248, 250, 250, 265, 265, 267], "highest_longitudinal_frequency_at_gamma_cm-1": 276, "frequencies_at_zone_boundary_cm-1": {"q = (1/2, 1/2, 0)": [48, 50, 53, 57, 62, 67, 91, 93, 144, 146, 176, 183, 196, 204, 209, 213, 219, 219, 251, 255, 259, 263, 265, 269], "q = (0, 0, 1)": [50, 50, 61, 63, 63, 76, 76, 78, 122, 124, 182, 182, 207, 211, 211, 212, 215, 218, 256, 256, 258, 269, 269, 270], "q = (1/2, 0, 1/2)": [53, 58, 64, 72, 78, 87, 98, 99, 122, 127, 160, 164, 192, 196, 210, 217, 219, 222, 241, 256, 260, 263, 269, 272]}, "dispersion_cm-1": {"(ζ, 0, 0)": {"ζ = 0": [0, 0, 0, 58, 58, 78, 94, 102, 102, 169, 171, 186, 194, 203, 208, 213, 215, 222, 248, 250, 251, 265, 267, 276], "ζ = 1/4*": [35, 39, 57, 63, 64, 79, 89, 101, 103, 158, 163, 187, 192, 200, 204, 214, 217, 222, 245, 254, 254, 263, 269, 274], "ζ = 1/2*": [52, 61, 62, 70, 82, 88, 95, 97, 115, 142, 149, 172, 183, 202, 209, 217, 221, 223, 241, 256, 260, 263, 269, 272], "ζ = 3/4*": [54, 57, 62, 71, 75, 79, 82, 84, 126, 130, 162, 177, 191, 207, 213, 216, 220, 223, 249, 257, 260, 264, 269, 271], "ζ = 1": [50, 50, 61, 63, 63, 76, 76, 78, 122, 124, 182, 182, 207, 211, 211, 212, 215, 218, 256, 256, 258, 269, 269, 270]}, "(ζ, ζ, 0)": {"ζ = 0": [0, 0, 0, 58, 58, 78, 94, 102, 102, 169, 171, 186, 194, 203, 208, 213, 215, 222, 248, 250, 251, 265, 267, 276], "ζ = 1/8*": [23, 27, 43, 59, 63, 78, 90, 101, 103, 163, 168, 190, 195, 199, 204, 214, 215, 223, 247, 251, 253, 265, 267, 275], "ζ = 1/4*": [42, 51, 57, 60, 77, 82, 88, 94, 100, 159, 166, 187, 191, 197, 207, 213, 217, 222, 247, 253, 256, 264, 267, 272], "ζ = 3/8*": [51, 53, 56, 58, 72, 73, 82, 98, 120, 160, 172, 180, 191, 204, 212, 213, 216, 219, 249, 255, 257, 265, 267, 268], "ζ = 1/2": [48, 50, 53, 57, 62, 67, 91, 93, 144, 146, 176, 183, 196, 204, 209, 213, 219, 219, 251, 255, 259, 263, 265, 269]}, "(0, 0, ζ)": {"ζ = 0": [0, 0, 0, 58, 58, 78, 94, 102, 102, 169, 169, 186, 194, 204, 208, 213, 213, 228, 249, 250, 250, 265, 265, 273], "ζ = 1/4*": [16, 16, 31, 59, 59, 76, 92, 98, 98, 172, 172, 188, 191, 196, 212, 212, 216, 227, 250, 251, 251, 266, 266, 273], "ζ = 1/2*": [31, 31, 58, 61, 61, 75, 86, 89, 89, 171, 177, 177, 194, 201, 212, 212, 220, 225, 253, 253, 253, 267, 267, 272], "ζ = 3/4*": [44, 44, 62, 62, 62, 80, 80, 80, 96, 148, 181, 181, 202, 207, 211, 211, 219, 221, 255, 255, 256, 268, 268, 271], "ζ = 1": [50, 50, 61, 63, 63, 76, 76, 78, 122, 124, 182, 182, 207, 211, 211, 212, 215, 218, 256, 256, 258, 269, 269, 270]}}, "density_of_states": {"bin_width_cm-1": 20, "percent_of_modes": [0, 1, 10, 12, 10, 2, 2, 5, 7, 6, 14, 5, 12, 13]}, "mean_frequency_cm-1": 166, "mean_frequency_by_element_cm-1": {"Cd": 107, "Zn": 141, "Ge": 187, "As": 177}, "debye_temperature_of_the_mean_frequency_K": 318, "widest_gap_cm-1": 13, "branch_groups": [{"branches": 18, "range_cm-1": [0, 228], "kinetic_energy_percent": {"As": 51, "Cd": 17, "Ge": 16, "Zn": 16}}, {"branches": 6, "range_cm-1": [241, 276], "kinetic_energy_percent": {"Ge": 51, "As": 48}}], "zero_point_energy_meV_per_atom": 30.9, "vibrational_free_energy_meV_per_atom": {"50 K": 30, "100 K": 26, "200 K": 5, "298 K": -26, "600 K": -165, "1000 K": -408}, "vibrational_entropy_J_per_K_mol_atoms": {"50 K": 4.7, "100 K": 12.7, "200 K": 25.9, "298 K": 35.0, "600 K": 51.9, "1000 K": 64.5}, "isochoric_heat_capacity_J_per_K_mol_atoms": {"50 K": 7.8, "100 K": 15.7, "200 K": 21.8, "298 K": 23.4, "600 K": 24.5, "1000 K": 24.8}, "isochoric_specific_heat_at_298_K_J_per_g_K": 0.301, "mean_on_site_force_constant_N_per_m": {"Cd": 102, "Zn": 92, "Ge": 179, "As": 161}, "rms_displacement_along_one_axis_at_298_K_Å": {"Cd": 0.118, "Zn": 0.114, "Ge": 0.092, "As": 0.095}, "rms_displacement_along_one_axis_at_0_K_Å": {"Cd": 0.044, "Zn": 0.049, "Ge": 0.041, "As": 0.042}, "rms_displacement_by_axis_at_298_K_Å": {"Cd": {"c": 0.122, "perpendicular to c": 0.116}, "Zn": {"c": 0.115, "perpendicular to c": 0.114}, "Ge": {"c": 0.089, "perpendicular to c": 0.093}, "As": {"c": 0.096, "perpendicular to c": 0.094}}}, "ground_state": {"method": "r²SCAN", "program": "dft", "energy_above_hull_meV_per_atom": 10, "magnetic_order": "none"}, "notes_on_the_results": {"notes": ["The zone's boundary is listed only where a wave doubles the cell. The softest mode there has 50% of its kinetic energy on Cd, 36% on As and 10% on Ge, and moves the atoms mostly perpendicular to c. Cd moves furthest.", "The remaining notes are on the crystal's structure and ground state.", "In r²SCAN, a gap as narrow as this crystal's is often half the real one, or less."]}, "run_times": {"this_property": ["r²SCAN single point (8 atoms, 288 k-points): 29 s on 4 vCPUs (AMD EPYC).", "r²SCAN single point, 58 runs: from 13 s (8 atoms, 288 k-points) to 45 s (16 atoms, 144 k-points) on 16 vCPUs (AMD EPYC), summing to 29 min.", "r²SCAN DFPT permittivity and Born charges with their ground state (8 atoms, 200 k-points, further k-points of its own for the field's response): 2.9 min on 16 vCPUs (AMD EPYC).", "phonopy, phonon spectrum and thermal properties from given force constants (8 atoms): 3 s on 4 vCPUs (Intel Xeon).", "phonopy, phonon density of states from given force constants (8 atoms): 2 s on 4 vCPUs (Intel Xeon).", "phonopy, phonon dispersion from given force constants (8 atoms): 1 s on 4 vCPUs (Intel Xeon).", "Together these used 8.5 vCPU-hours."]}}